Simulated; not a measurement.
{"formula": "NaAuPo", "space_group": "Pnma", "property": "Mössbauer parameters", "of": {"nucleus": "197Au"}, "method": {"name": "r²SCAN+rVV10", "program": "dft", "known_error": "Those of linear gold(I) were 11 to 38% too small, and those of square-planar gold(III) up to 1.9 mm/s off, most of all where the measured one is near zero."}, "notes": ["Spin–orbit coupling is left out, which can move the gradients at and beside Au and Po. In our tests it moved some heavy elements' by next to nothing, and Bi's in Bi₂Se₃ by over half.", "The remaining notes are on the crystal's structure and ground state.", "Nearly all the compounds of Po from which the hull is built are copies of like elements' compounds, so a missing competing phase is likelier than usual.", "The ground state's two gaps alone don't show whether spin–orbit coupling has inverted the bands.", "Without spin–orbit coupling, the gap in r²SCAN+rVV10 of a compound of Pb, Bi or Po can be far wider than the real one, as it is in PbTe and Bi₂Te₃.", "With spin–orbit coupling a gap in r²SCAN+rVV10 is usually too narrow, unless the bands are inverted, so it needn't be nearer the real one than the gap without."], "structure": {"cell": {"a": 11.466, "b": 5.872, "c": 5.282}, "sites": [["Na", "4c", 0.0985, 0.25, 0.4835], ["Au", "4a", 0, 0, 0], ["Po", "4c", 0.3414, 0.25, 0.7701]], "relaxed_in": "r²SCAN+rVV10", "starting_structure": "a guess, made by putting other elements into another crystal's structure, with its cell estimated from like compounds, by learned potentials and a fit to DFT's volumes"}, "values": {"sites": {"Au": {"isomer_shift_mm_per_s": null, "quadrupole_splitting_mm_per_s": -3.85, "Vzz_1e21_V_per_m2": -35.1, "asymmetry": 0.46, "Vzz_axis": "towards a neighbouring Po"}}}, "ground_state": {"method": "r²SCAN+rVV10", "program": "dft", "energy_above_hull_meV_per_atom": 56, "magnetic_order": "none"}, "notes_on_the_results": {"notes": ["The parameters are for atoms at rest. Velocities are for the γ ray of 77.3 keV. The splitting has the sign of eQVzz, for the ground level's tabulated quadrupole moment Q of +547 mb (Stone, IAEA, INDC(NDS)-0833, 2021).", "At Au the isomer shift comes out as +2.02 mm/s.", "By Löwdin's projections in the DFT code, Au's d orbitals hold 9.80 electrons, and dxy + dx²−y² − (dxz + dyz)/2 − dz² is +0.13, with z along the axis of Vzz. These counts move charge from anions to cations, so they compare only between sites with like neighbours, and to about 0.03 electron. A positive imbalance makes Vzz more positive, but uneven p orbitals, which aren't counted, often outweigh it.", "The isomer shift is against a source in Pt, from the density at the nucleus by a straight line that is fitted to the measured shifts of 12 sites. It misses those by nearly a fifth of their range, so the shift isn't given as a value."]}, "run_times": {"this_property": ["r²SCAN+rVV10 single point with electric field gradients (12 atoms, 120 k-points): 18 s on 4 vCPUs (Intel Xeon).", "r²SCAN+rVV10 single point (12 atoms, 120 k-points): 63 s on 4 vCPUs (Intel Xeon).", "Together these used 5.4 vCPU-minutes."]}}